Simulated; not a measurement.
{"formula": "Sn2SeS3", "space_group": "Pm", "property": "effective masses", "method": {"name": "r²SCAN+rVV10 without spin–orbit coupling or phonons, as the bare bands' conductivity masses, averaged over each edge's carriers at 300 K", "program": "The DFT code and BoltzTraP2 26.3.1", "known_error": "In our tests against HSE06 with spin–orbit coupling, r²SCAN's mean masses were 8% off for the electrons of 12 semiconductors and 13% off for the holes of nine, which were mostly too light."}, "notes": ["The layers lie in the bc plane.", "A carrier's mass is the harmonic mean over directions.", "The distance to the next band is the least at one k-point, among the states within 0.1 eV of the edge.", "Spin–orbit coupling on its heavy atoms can change the masses markedly.", "Coordinates of k are in the reciprocal axes of the conventional cell.", "The remaining notes are on the crystal's structure and ground state.", "The gap in r²SCAN+rVV10 is typically 20 to 30% too narrow, by our tests."], "structure": {"cell": {"a": 6.049, "b": 3.703, "c": 6.408, "beta": 89.96}, "sites": [["Sn", "1a", 0, 0, 0], ["Sn", "1b", 0.003, 0.5, 0.4965], ["Se", "1a", 0.7362, 0, 0.664], ["S", "1a", 0.2435, 0, 0.3305], ["S", "1b", 0.2413, 0.5, 0.8322], ["S", "1b", 0.7616, 0.5, 0.1664]], "relaxed_in": "r²SCAN+rVV10", "starting_structure": "a calculated one from the Open Quantum Materials Database"}, "values": {"electron_mass_mₑ": 0.52, "electron_masses_by_direction_mₑ": {"along c": 0.35, "along b": 0.53, "along a": 0.94}, "electron_mass_within_layers_mₑ": 0.42, "electron_density_of_states_mass_mₑ": 1.3, "effective_density_of_conduction_states_at_300_K_per_cm3": 3.9e+19, "conduction_bottom_at": "near k = (0.29, 0.5, −0.48)", "distance_to_the_next_conduction_band_eV": 0.08, "hole_mass_mₑ": 0.76, "hole_masses_by_direction_mₑ": {"along b": 0.3, "at 19° from the normal to the bc plane": 2.2, "at 19° from c": 8.5}, "hole_mass_within_layers_mₑ": 0.57, "hole_density_of_states_mass_mₑ": 1.9, "effective_density_of_valence_states_at_300_K_per_cm3": 6.4e+19, "valence_top_at": "zone-boundary point k = (0, 0, 0.5)", "distance_to_the_next_valence_band_eV": 0.1}, "ground_state": {"method": "r²SCAN+rVV10", "program": "dft", "energy_above_hull_meV_per_atom": 6, "magnetic_order": "none"}, "run_times": {"this_property": ["r²SCAN+rVV10 single point with band energies, 2 runs (6 atoms, 60 k-points): 9 s (bands at 1 k-point) and 14 s (bands at 105 k-points) on 4 vCPUs (AMD EPYC).", "r²SCAN+rVV10 single point with band energies, 4 runs (6 atoms, 60 k-points): from 8 s (bands at 287 k-points) to 11 s (bands at 252 k-points) on 16 vCPUs (AMD EPYC), summing to 38 s.", "BoltzTraP2, band interpolation and Boltzmann transport (6 atoms, 6 bands, 608 irreducible k-points): 9 s on 4 vCPUs (AMD EPYC).", "Together these used 12 vCPU-minutes."]}}